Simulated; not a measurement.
{"reaction": "[Sc(H₂O)₇]³⁺ + Cl⁻ ⇌ [ScCl(H₂O)₅]²⁺ + 2 H₂O", "what": "Binding of Cl⁻, to give Sc(III) with 1 × chloride, at a net charge of +2", "ligand": {"name": "chloride", "as_a_neutral_molecule": "HCl", "SMILES_without_its_movable_protons,_and_with_its_donors_numbered": "[Cl-:1]"}, "about": "An equilibrium in water at 25 °C and infinite dilution, of the sort that decides what wet etches, cleans and polishes dissolve and keep in solution. A complex here has one central atom, and is given in its lowest form found, with whatever number of bound waters that has. Ions and ligands are crossed to fill series, so many of these species would really precipitate, polymerise or react further, or form too slowly to be seen, and none of that is considered.", "series": ["Binding of Cl⁻, to give M(III) with 1 × chloride, at a net charge of +2", "Binding of L, with a charge of −1, to give Sc(III) with 1 × L, at a net charge of +2", "Binding of Cl⁻, to give Sc(III) with n × chloride, at a net charge of +3 − n"], "method": {"solvent": "There are two models of the water, both inside a continuum. The fuller one gives each solute 12 explicit outer waters, beyond any that are bound to its centre. The other has no outer waters. The continuum has no hydrogen bonds, and hydrates small or highly charged ions too weakly, so without outer waters a reaction that neutralises charge is often too favourable by many powers of ten.", "structures": "The learned potential OrbMol-v2, with a cheap continuum and corrections from DFT, searched the number of bound waters, the donors, the protons' places, the shape and the conformation. The lowest forms were then relaxed in B3LYP-D4 by PySCF, in C-PCM water with SMD's radii, with def2-SVP on H to F, def2-TZVP on heavier atoms (less the main groups' f functions), and diffuse functions on N, chalcogens and halogens. They were ranked by their free energy in ωB97M-V, the main method, less 8 kJ/mol for each bound water, which is our estimate of its gain from outer waters. The lowest was given outer waters, as were any close second and any likely form with one or two more bound waters, which may last only among outer ones. The lowest of those was then taken, by that method and the potential's vibrations, or by DFT's own where those were in doubt. It's used in every method. The model with no outer waters uses the form from which that cluster was begun, which needn't be its own lowest. Except under its clusters, a species is described below as it is with no outer waters.", "outer_waters": "The learned potential searched about 250 arrangements of the outer waters on that form, and B3LYP-D4 relaxed the whole of the likeliest cluster in which the solute keeps its protons and ligands. Its vibrations are from one-sided differences of DFT's forces, less the potential's estimate of their anharmonic error. A solute X has the chemical potential of X(H₂O)₁₂, less that of (H₂O)₁₂ at a twelfth of the liquid's concentration. One minimum so stands for the liquid's many arrangements. Bound waters may come off as it relaxes, which leaves more than 12 outer ones, and those further ones are subtracted at water's own chemical potential. The solute's conformation isn't searched again among the waters, so it may keep an inner hydrogen bond that they would really open. A free ligand, or an ion with only water's ligands, usually has the mean of two or three independent searches. Any CCSD(T) value with outer waters is ωB97M-V's, plus what CCSD(T) changes in the reaction without them, in which each proton is for this counted as H₃O⁺ less H₂O. There is none if a species has another form among the waters.", "free_energies": "All methods share the terms for nuclear motion: a rigid rotor with B3LYP-D4's unscaled harmonic vibrations, from differences of its forces, with Grimme's free-rotor entropy for modes under about 100 cm⁻¹. Small imaginary wavenumbers, which waters' nearly free turns often give, count as real. The terms include the spin's multiplicity and the symmetry number, which for a complex and its clusters is that of its donors on the nearest ideal polyhedron, halved if it's chiral and its ligand isn't. A linear complex has the whole molecule's, if that is larger. Other forms, conformers and orbital degeneracy aren't counted. Solutes are at 1 mol/L, and water is the pure liquid.", "energies": "Final energies are single points by PySCF, in the def2-TZVPD basis with density fitting, in SMD's continuum of water at 25 °C, with SMD18's radii for Br and I and at least 2 Å for each metal. Elements past Kr have def2's scalar-relativistic core potentials, and there is no other relativity, no spin–orbit coupling and no counterpoise correction. The second continuum is C-PCM, with 1.2 times the van der Waals radii (1.32 Å for H, and at least 2.4 Å for metals) and no surface tensions. The values in a vacuum are on the same structures. There most ions with two or more negative charges don't bind their last electrons, which only the basis holds in. CCSD(T) is a composite estimate of its basis limit in a vacuum, with ωB97M-V's solvation energy added: Hartree–Fock in quadruple zeta, MP2's correlation extrapolated from triple and quadruple zeta (both by PySCF), and Psi4's DLPNO-CCSD(T) less its local MP2 in triple zeta, with its normal cut-offs, but for a tight one on pairs and looser ones on triples. The bases are jun-cc-pV(n+d)Z for H, B to F and Al to Cl, cc-pwCVnZ for the d block, and aug-cc-pwCVnZ less its highest diffuse shell for the heavier p block, with core potentials from Cu on. The d block's outer cores and the heavier p block's d shells are correlated, and other cores are frozen. On 14 small reactions of ours, the local approximation was 0.014 eV (0.6% of their mean size) from canonical CCSD(T) on average, and at most 0.04 eV (3%), and bound every complex a little too weakly.", "water": "With outer waters, a water molecule's chemical potential is the step from (H₂O)₁₂ to (H₂O)₁₃, by the means of about 16 searches of each. Without them, it's that of one molecule in the continuum, at 55.34 mol/L.", "properties": "Charges, spins and Wiberg's bond orders are of ωB97M-V's orbitals in SMD, in intrinsic atomic orbitals that are built on the free atoms' Hartree–Fock orbitals. The frontier levels are that calculation's too, where the lowest empty one is often a diffuse state, and the dipole is about the centre of mass.", "tests": "Of 464 species that were searched again with twice the starts, 13 came out over 14 kJ/mol lower with outer waters, which is 2.5 powers of ten in a constant, and 13 as much higher. The largest fall was 25 kJ/mol. Of 925 searches of outer waters on ions that had several, 1 ended over 25 kJ/mol above their middle one, or the lower of two. Such a stray is left out, but wouldn't be noticed in a complex with a ligand, which nearly always has only one. In 189 reactions with no outer waters, ωB97M-V/def2-QZVPPD was 2.9 kJ/mol from the main method on average (4.2% of their free energies' mean size). In 189 reactions with no outer waters, ωB97M-V by Psi4 was 0.9 kJ/mol from the main method on average (1.3% of their free energies' mean size).", "runs": "The runs below include those on rival forms, whose warnings needn't apply to the forms that are used."}, "results": [{"model": "with 12 outer waters", "equation": "[Sc(H₂O)₇]³⁺ + Cl⁻ ⇌ [ScCl(H₂O)₅]²⁺ + 2 H₂O", "known_error": "Against 553 binding constants that were measured, or follow from measured constants, ωB97M-V's values with 12 outer waters were 2.5 powers of ten off on average (50% of their mean size), with a mean error of +1.8. The other methods' average misses were: PBE0-D3(BJ) 3.3, r²SCAN-D4 2.9, CCSD(T) 2.5 (on 131). Between like-charged cases that differ only in the ion or the ligand, the 2741 changes were off by 67% of their measured mean size, and 92% of the 1754 of a power of ten or more had the right sign. Within one oxidation state, the 2708 changes were off by 67% of their measured mean size, and 92% of the 1736 of a power of ten or more had the right sign. The check of ωB97M-V, whose marks were 2 powers of ten, 50% and 85%, was missed. For the 270 with a ligand that we class, like this one, as binding by one donor, the mean error was +0.3, with a standard deviation of 1.9. For the 51 with this case's charges, the mean error was +0.3, with a standard deviation of 2.1. For the 7 with this ion, the mean error was +0.7, with a standard deviation of 2.4. For the 39 with this ligand, the mean error was −1.0, with a standard deviation of 2.0.", "scatter": "Independent searches of one solute's outer waters scatter by about 6 kJ/mol, which here is a standard deviation of about 1.4 in the value.", "log₁₀ K of binding": {"ωB97M-V": -2.4, "PBE0-D3(BJ)": -0.5, "r²SCAN-D4": -2.0, "CCSD(T)": -0.4}, "agreement": "The 4 methods agree in sign, and span 2.0, or 83% of ωB97M-V's value. They share the structures and the model of the water, whose errors aren't in that spread."}, {"model": "with no outer waters", "equation": "[Sc(H₂O)₇]³⁺ + Cl⁻ ⇌ [ScCl(H₂O)₅]²⁺ + 2 H₂O", "known_error": "Against 553 binding constants that were measured, or follow from measured constants, ωB97M-V's values with no outer waters were 9.3 powers of ten off on average (185% of their mean size), with a mean error of +9.3. The other methods' average misses were: PBE0-D3(BJ) 10.0, r²SCAN-D4 10.1, LC-ωPBE-D3(BJ) 10.4, CCSD(T) 9.1 (on 188). Between like-charged cases that differ only in the ion or the ligand, the 2741 changes were off by 121% of their measured mean size, and 93% of the 1754 of a power of ten or more had the right sign. Within one oxidation state, the 2708 changes were off by 120% of their measured mean size, and 93% of the 1736 of a power of ten or more had the right sign. The check of ωB97M-V, whose marks were 2 powers of ten, 50% and 85%, was missed. For the 270 with a ligand that we class, like this one, as binding by one donor, the mean error was +6.9, with a standard deviation of 5.1. For the 51 with this case's charges, the mean error was +10.5, with a standard deviation of 5.4. For the 7 with this ion, the mean error was +13.3, with a standard deviation of 3.9. For the 39 with this ligand, the mean error was +8.3, with a standard deviation of 4.2.", "log₁₀ K of binding": {"ωB97M-V": 9.8, "PBE0-D3(BJ)": 11.4, "r²SCAN-D4": 10.2, "LC-ωPBE-D3(BJ)": 11.6, "CCSD(T)": 11.8}, "agreement": "The 5 methods agree in sign, and span 2.0, or 20% of ωB97M-V's value. They share the structures and the model of the water, whose errors aren't in that spread.", "in_another_continuum": {"ωB97M-V in C-PCM": 11.4}}], "free_energy's_parts_kJ_per_mol": {"ωB97M-V energy in a vacuum": -1133.0, "ωB97M-V SMD solvation": 1132.8, "B3LYP-D4 nuclear motion, with spin and symmetry": -55.5, "total with no outer waters": -55.8, "ωB97M-V change to the model with outer waters": 69.5, "total with 12 outer waters": 13.7}, "second_search": {"about": "The species were searched again, with twice the starts and other random numbers, and their outer waters once more. The record's other values are the first search's.", "equation": "[Sc(H₂O)₇]³⁺ + Cl⁻ ⇌ [ScCl(H₂O)₆]²⁺ + H₂O", "ωB97M-V's log₁₀ K of binding": {"with 12 outer waters": -1.3, "with no outer waters": 7.1}, "ωB97M-V_free_energy_above_the_first_search's_form_with_no_outer_waters_kJ_per_mol": {"[Sc(H₂O)₇]³⁺": -3.8, "Cl⁻": 0.0, "[ScCl(H₂O)₅]²⁺": 11.4}}, "species": [{"species": "[Sc(H₂O)₇]³⁺", "spin": "singlet", "coordination_number": 7, "shape": "capped octahedral", "bonds_to_the_centre": [{"donor": "H₂O", "B3LYP-D4_lengths_Å": [2.16, 2.173, 2.178, 2.189, 2.195, 2.199, 2.212], "ωB97M-V_bond_orders": [0.38, 0.36, 0.37, 0.35, 0.35, 0.35, 0.33]}], "ωB97M-V_charges_e": {"Sc": 1.55, "H₂O, on average": 0.21}, "most_positive_proton": {"on": "O", "ωB97M-V_charge_e": 0.447, "B3LYP-D4_bond_length_Å": 0.972}, "ωB97M-V_levels_eV": {"highest filled": -12.753, "lowest empty": 0.235}, "ωB97M-V_dipole_D": 4.63, "ωB97M-V_SMD_solvation_energy_kJ_per_mol": -1905.3, "CCSD_T1_diagnostic": 0.0109, "B3LYP-D4_zero_point_energy_kJ_per_mol": 456.4, "symmetry_number": 3, "searched": {"relaxations by the learned potential": 264, "constitutions ranked by DFT": 11, "forms that DFT began to relax": 6}, "other_forms": [{"form": "[Sc(H₂O)₈]³⁺", "spin": "singlet", "shape": "square antiprismatic", "donors": {"H₂O": 8}, "free_energy_above_it_with_no_outer_waters_kJ_per_mol": {"ωB97M-V": 6.5, "PBE0-D3(BJ)": 12.3, "r²SCAN-D4": 4.6, "LC-ωPBE-D3(BJ)": 13.4}}, {"form": "[Sc(H₂O)₆]³⁺", "spin": "singlet", "shape": "octahedral", "donors": {"H₂O": 6}, "free_energy_above_it_with_no_outer_waters_kJ_per_mol": {"ωB97M-V": -2.6, "PBE0-D3(BJ)": -6.2, "r²SCAN-D4": 3.5, "LC-ωPBE-D3(BJ)": -10.1}}], "forms_compared_with_outer_waters": {"about": "Each is from its own search, and as DFT left it. Their free energies are by ωB97M-V and the learned potential's vibrations, and are unsure by about 10 kJ/mol. ", "forms": [{"form": "[Sc(H₂O)₇]³⁺", "spin": "singlet", "shape": "capped trigonal prismatic", "donors": {"H₂O": 7}, "free_energy_kJ_per_mol": 0}, {"form": "[Sc(H₂O)₈]³⁺", "spin": "singlet", "shape": "square antiprismatic", "donors": {"H₂O": 8}, "free_energy_kJ_per_mol": 9}]}, "its_clusters_with_outer_waters": [{"hydrogen_bonds_given_to_the_outer_waters": 12, "hydrogen_bonds_taken_from_them": 1, "ωB97M-V_charge_on_them_e": 0.93, "B3LYP-D4_bonds_to_the_centre_Å": {"H₂O": [2.141, 2.158, 2.164, 2.188, 2.199, 2.228, 2.256]}, "ωB97M-V_chemical_potential_less_that_with_no_outer_waters_kJ_per_mol": -60.4}, {"hydrogen_bonds_given_to_the_outer_waters": 13, "hydrogen_bonds_taken_from_them": 3, "ωB97M-V_charge_on_them_e": 0.87, "B3LYP-D4_bonds_to_the_centre_Å": {"H₂O": [2.143, 2.181, 2.2, 2.211, 2.22, 2.227, 2.238]}, "ωB97M-V_chemical_potential_less_that_with_no_outer_waters_kJ_per_mol": -45.9}]}, {"species": "Cl⁻", "spin": "singlet", "ωB97M-V_most_negative_donor's_charge_e": -1.0, "ωB97M-V_levels_eV": {"highest filled": -8.9, "lowest empty": 2.17}, "ωB97M-V_dipole_D": 0.0, "ωB97M-V_SMD_solvation_energy_kJ_per_mol": -269.7, "CCSD_T1_diagnostic": 0.0066, "B3LYP-D4_zero_point_energy_kJ_per_mol": 0.0, "symmetry_number": 1, "its_clusters_with_outer_waters": [{"hydrogen_bonds_given_to_the_outer_waters": 0, "hydrogen_bonds_taken_from_them": 4, "ωB97M-V_charge_on_them_e": -0.25, "ωB97M-V_chemical_potential_less_that_with_no_outer_waters_kJ_per_mol": -32.2}, {"hydrogen_bonds_given_to_the_outer_waters": 0, "hydrogen_bonds_taken_from_them": 4, "ωB97M-V_charge_on_them_e": -0.27, "ωB97M-V_chemical_potential_less_that_with_no_outer_waters_kJ_per_mol": -30.5}, {"hydrogen_bonds_given_to_the_outer_waters": 0, "hydrogen_bonds_taken_from_them": 4, "ωB97M-V_charge_on_them_e": -0.26, "ωB97M-V_chemical_potential_less_that_with_no_outer_waters_kJ_per_mol": -31.9}]}, {"species": "[ScCl(H₂O)₅]²⁺", "spin": "singlet", "coordination_number": 6, "shape": "octahedral", "opposite_each_other": ["Cl and H₂O", "H₂O and H₂O", "H₂O and H₂O"], "bonds_to_the_centre": [{"donor": "Cl", "B3LYP-D4_lengths_Å": [2.382], "ωB97M-V_bond_orders": [0.85]}, {"donor": "H₂O", "B3LYP-D4_lengths_Å": [2.133, 2.134, 2.149, 2.151, 2.166], "ωB97M-V_bond_orders": [0.4, 0.4, 0.38, 0.37, 0.34]}], "ωB97M-V_charges_e": {"Sc": 1.39, "Cl": -0.48, "H₂O, on average": 0.22}, "most_positive_proton": {"on": "O", "ωB97M-V_charge_e": 0.452, "B3LYP-D4_bond_length_Å": 0.971}, "ωB97M-V_levels_eV": {"highest filled": -10.854, "lowest empty": 0.29}, "ωB97M-V_dipole_D": 17.03, "ωB97M-V_SMD_solvation_energy_kJ_per_mol": -980.6, "CCSD_T1_diagnostic": 0.0134, "B3LYP-D4_zero_point_energy_kJ_per_mol": 316.5, "symmetry_number": 4, "searched": {"relaxations by the learned potential": 264, "constitutions ranked by DFT": 10, "forms that DFT began to relax": 6}, "other_forms": [{"form": "[ScCl(H₂O)₆]²⁺", "spin": "singlet", "shape": "pentagonal bipyramidal", "donors": {"Cl": 1, "H₂O": 6}, "free_energy_above_it_with_no_outer_waters_kJ_per_mol": {"ωB97M-V": 11.0, "PBE0-D3(BJ)": 16.1, "r²SCAN-D4": 7.6, "LC-ωPBE-D3(BJ)": 18.3}}, {"form": "[ScCl(H₂O)₇]²⁺", "spin": "singlet", "shape": "square antiprismatic", "donors": {"Cl": 1, "H₂O": 7}, "free_energy_above_it_with_no_outer_waters_kJ_per_mol": {"ωB97M-V": 19.2, "PBE0-D3(BJ)": 29.2, "r²SCAN-D4": 15.1, "LC-ωPBE-D3(BJ)": 33.0}}], "B3LYP-D4_harmonic_wavenumbers_cm⁻¹": "51i 22 74 82 97 100 110 122 129 131 137 141 145 151 168 198 222 239 268 303 341 363 398 403 413 462 498 509 517 520 1553 1561 1564 1565 1567 3735 3736 3737 3740 3747 3813 3814 3816 3818 3832", "B3LYP-D4_atoms_Å": "Sc 0.000 0.000 0.000; Cl 0.345 2.000 1.248; O 2.037 -0.597 0.224; O -0.540 -1.219 1.686; O 0.471 0.847 -1.920; O -0.306 -1.823 -1.130; O -2.060 0.445 -0.333; H -0.212 0.997 -2.596; H 2.737 -0.160 0.736; H -0.570 -2.684 -0.768; H 0.057 -1.893 2.051; H -2.574 1.196 0.006; H -0.211 -1.919 -2.091; H -2.677 -0.156 -0.784; H 2.393 -1.440 -0.104; H -1.449 -1.525 1.842; H 1.294 0.629 -2.390", "forms_compared_with_outer_waters": {"about": "Each is from its own search, and as DFT left it. Their free energies are by ωB97M-V and B3LYP-D4's vibrations, since the learned potential's were in doubt here.", "forms": [{"form": "[ScCl(H₂O)₅]²⁺", "spin": "singlet", "shape": "octahedral", "donors": {"Cl": 1, "H₂O": 5}, "free_energy_kJ_per_mol": 0}, {"form": "[ScCl(H₂O)₇]²⁺", "spin": "singlet", "shape": "square antiprismatic", "donors": {"Cl": 1, "H₂O": 7}, "free_energy_kJ_per_mol": 8}]}, "its_clusters_with_outer_waters": [{"hydrogen_bonds_given_to_the_outer_waters": 9, "hydrogen_bonds_taken_from_them": 1, "ωB97M-V_charge_on_them_e": 0.76, "B3LYP-D4_bonds_to_the_centre_Å": {"Cl": [2.417], "H₂O": [2.095, 2.134, 2.135, 2.15, 2.234]}, "ωB97M-V_chemical_potential_less_that_with_no_outer_waters_kJ_per_mol": -33.3}], "the_first_cluster's_B3LYP-D4_atoms_Å": "Sc 0.000 0.000 0.000; Cl -0.254 1.713 1.686; O 2.078 -0.362 0.326; O -0.594 -1.642 1.227; O 0.403 1.371 -1.606; O 0.096 -1.600 -1.557; O -2.002 0.136 -0.602; H -0.371 1.497 -2.216; H 2.741 0.229 -0.145; H -0.618 -2.252 -1.468; H 0.053 -2.357 1.496; H -2.796 0.651 -0.296; H 0.070 -1.291 -2.517; H -2.331 -0.531 -1.255; H 2.351 -1.285 0.094; H -1.430 -2.090 0.931; H 1.177 1.222 -2.205; O 2.311 0.707 -3.445; H 1.620 0.105 -3.815; H 2.466 1.378 -4.127; O -4.207 0.802 -2.788; H -4.415 1.041 -1.856; H -4.960 1.102 -3.320; O -4.919 -1.041 1.375; H -4.252 -1.680 1.029; H -5.778 -1.456 1.206; O -0.907 -2.553 -5.813; H -1.807 -2.363 -6.122; H -0.969 -3.440 -5.422; O 3.772 1.085 -1.096; H 4.664 0.706 -1.099; H 3.403 0.894 -1.986; O -1.595 1.471 -3.460; H -2.540 1.295 -3.232; H -1.604 2.223 -4.071; O -4.358 1.188 -0.041; H -4.516 1.995 0.471; H -4.676 0.427 0.514; O 1.220 -3.481 1.854; H 1.715 -3.469 1.004; H 0.867 -4.380 1.936; O -2.938 -2.697 0.306; H -3.027 -2.494 -0.651; H -3.074 -3.653 0.388; O 2.365 -2.907 -0.571; H 3.082 -3.234 -1.134; H 1.628 -2.649 -1.166; O 0.028 -0.705 -4.018; H -0.315 -1.352 -4.681; H -0.627 0.029 -3.965; O -3.103 -1.663 -2.314; H -2.503 -1.907 -3.035; H -3.649 -0.917 -2.659"}], "run_times": ["a search by a learned potential (OrbMol-v2, with a cheap continuum), with single points by B3LYP-D4 in C-PCM water in PySCF, 3 runs (3 to 28 atoms): 18 to 490 s each on 8 vCPUs (AMD EPYC).", "relaxation of the likeliest forms by B3LYP-D4 in C-PCM water, in PySCF, 5 runs (19 to 28 atoms): 87 to 1,042 s each on 8 vCPUs (AMD EPYC, Intel Xeon).", "a search by a learned potential (OrbMol-v2, with a cheap continuum), with single points and forces by B3LYP-D4 in C-PCM water in PySCF, 2 runs (23 to 28 atoms): 277 to 324 s each on 8 vCPUs (AMD EPYC).", "relaxation of the likeliest forms by B3LYP-D4 in C-PCM water, in PySCF (3 atoms): 17 s on 4 vCPUs (AMD EPYC).", "vibrations by B3LYP-D4 in C-PCM water, in PySCF (3 atoms): 5 s on 4 vCPUs (AMD EPYC).", "def2-TZVPD single points in PySCF, in four functionals in SMD water, and in ωB97M-V also in C-PCM and a vacuum, 18 runs (1 to 25 atoms): 9 to 820 s each on 4 vCPUs (AMD EPYC, Intel Xeon).", "vibrations by B3LYP-D4 in C-PCM water, in PySCF, 11 runs (17 to 25 atoms): 213 to 773 s each on 16 vCPUs (AMD EPYC, Intel Xeon).", "a search of outer waters by a learned potential (OrbMol-v2, with a cheap continuum), 14 runs (37 to 61 atoms): 419 to 1,269 s each on 32 vCPUs (AMD EPYC, Intel Xeon).", "relaxation with outer waters by B3LYP-D4 in C-PCM water, in PySCF, 14 runs (37 to 61 atoms): 214 to 1,281 s each on 16 vCPUs (AMD EPYC, Intel Xeon).", "def2-TZVPD single points in PySCF, in three functionals in SMD water, 9 runs (56 to 61 atoms): 650 to 1,239 s each on 32 vCPUs (AMD EPYC, Intel Xeon).", "vibrations with outer waters by B3LYP-D4 in C-PCM water, in PySCF, 17 runs (37 to 59 atoms): 642 to 4,048 s each on 32 vCPUs (AMD EPYC, Intel Xeon).", "single point by B3LYP-D4 in C-PCM water, in PySCF (1 atoms): 11 s on 4 vCPUs (AMD EPYC).", "def2-TZVPD single points in PySCF, in three functionals in SMD water, 4 runs (37 atoms): 501 to 639 s each on 8 vCPUs (AMD EPYC, Intel Xeon).", "def2-TZVPD single points in PySCF, in three functionals in SMD water (53 atoms): 1,401 s on 16 vCPUs (Intel Xeon).", "a search by a learned potential (OrbMol-v2, with a cheap continuum), with single points by B3LYP-D4 in C-PCM water in PySCF, 2 runs (26 to 28 atoms): 265 to 396 s each on 16 vCPUs (AMD EPYC).", "a search by a learned potential (OrbMol-v2, with a cheap continuum), with single points and forces by B3LYP-D4 in C-PCM water in PySCF, 2 runs (23 to 28 atoms): 271 to 327 s each on 16 vCPUs (AMD EPYC)."]}